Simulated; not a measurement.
{"formula": "Ni3Ag5", "space_group": "Cmmm", "property": "relaxed structure and formation energy", "method": {"name": "r²SCAN", "program": "dft", "known_error": "On magnetic metals in our tests, it missed measured formation enthalpies by 0.08 eV per atom and volumes by 2% on average. Its competing phases and elements may have used any of our builds. Put on one zero, their energies agreed within 0.13 meV per atom in nine of ten, but about one magnetic run in fifty ended in another state."}, "notes": ["The hull is built from a list of measured and predicted phases of these elements, in the same method. Most of those were relaxed by a learned potential and then loosely by DFT, which in a few left the potential's cell as it was.", "In our tests the cohesive energies of 22 transition metals missed by 0.4 eV per atom on average, and a compound carries its elements' errors in proportion.", "The states at the Fermi level are averaged over about 0.1 eV.", "A label such as Ni1 counts that element's sites, in the structure's order.", "The formation energy is relative to ferromagnetic fcc Ni and fcc Ag.", "Our list of phases has no other structure of this formula, so none was compared.", "r²SCAN can give a metal moments that are too large, or that the real one lacks, and can choose the wrong order."], "values": {"formation_energy_eV_per_atom": 0.286, "energy_above_hull_meV_per_atom": 286, "cohesive_energy_eV_per_atom": 3.25, "band_gap_eV": 0.0, "states_at_fermi_level_per_eV_per_atom": 0.69, "unenhanced_sommerfeld_coefficient_mJ_per_K2_per_mol_of_atoms": 1.62, "density_g_per_cm3": 10.11, "volume_Å3_per_atom": 14.69, "magnetic_order": "antiferromagnetic", "kind_of_order_is_decided_in_this_method": true, "net_moment_μB_per_formula_unit": 0.0, "dimensions_of_bonding": 3, "is_polar": false, "nearest_neighbours_Å": {"Ni–Ag": 2.64, "Ni–Ni": 2.64, "Ag–Ag": 2.74}, "neighbours": {"Ni1": "4 Ni at 2.64 Å and 8 Ag (4 at 2.69 and 4 at 2.78 Å) [cuboctahedron]", "Ni2": "2 Ni at 2.64 Å and 10 Ag at 2.64 to 2.91 Å [cuboctahedron]", "Ag1": "8 Ag at 2.78 Å and 4 Ni at 2.83 Å [cuboctahedron]", "Ag2": "6 Ag (4 at 2.74 and 2 at 2.78 Å) and 6 Ni (4 at 2.74 and 2 at 2.78 Å) [cuboctahedron]", "Ag3": "6 Ni (2 at 2.64, 2 at 2.69 and 2 at 2.91 Å) and 6 Ag (4 at 2.74 and 2 at 2.78 Å) [cuboctahedron]"}, "lowest_mixture_of_other_formulas": [{"formula": "Ag", "share_of_atoms": 0.625}, {"formula": "Ni", "share_of_atoms": 0.375}], "energy_above_that_mixture_meV_per_atom": 286}, "structure": {"cell": {"a": 7.856, "b": 7.853, "c": 3.81}, "sites": [["Ni", "2a", 0, 0, 0], ["Ni", "4j", 0, 0.2327, 0.5], ["Ag", "2b", 0.5, 0, 0], ["Ag", "4e", 0.25, 0.25, 0], ["Ag", "4h", 0.2425, 0, 0.5]], "relaxed_in": "r²SCAN", "before_relaxation": {"source": "a guess, made by putting other elements into a known structure and scaling its cell", "space_group": "Cmmm", "cell": {"a": 7.569, "b": 7.837, "c": 3.902}, "sites": [["Ni", "2a", 0, 0, 0], ["Ni", "4j", 0, 0.2593, 0.5], ["Ag", "2b", 0.5, 0, 0], ["Ag", "4e", 0.25, 0.25, 0], ["Ag", "4h", 0.2497, 0, 0.5]]}}, "notes_on_the_results": {"notes": ["DFT reaches this structure both by itself and after a learned potential has taken the relaxation's first steps. No distortion of lower symmetry was looked for, except any that an order of spins or orbitals brings, so the crystal may be unstable against one."]}, "run_times": {"relaxation_and_ground_state": ["The learned potential PET-OMat, first guess at the structure, which DFT may not use (8 atoms): 6 s on 4 vCPUs (AMD EPYC).", "r²SCAN single point, 8 runs (8 atoms): from 11 s (300 k-points, light settings) to 33 s (300 k-points, spin-polarised, light settings) on 4 vCPUs (Intel Xeon), summing to 2.9 min.", "r²SCAN single point, 13 runs (spin-polarised): from 16 s (16 atoms, 160 k-points, light settings) to 77 s (16 atoms, 448 k-points) on 16 vCPUs (Intel Xeon), summing to 7.9 min.", "r²SCAN relaxation (8 atoms, 300 k-points, spin-polarised, 6 steps): 22 s on 16 vCPUs (Intel Xeon).", "r²SCAN relaxation (8 atoms, 128 k-points, spin-polarised, 6 steps): 38 s on 4 vCPUs (Intel Xeon).", "r²SCAN single point (8 atoms, 320 k-points, spin-polarised, light settings): 47 s on 4 vCPUs (Intel Xeon).", "r²SCAN single point (16 atoms, 150 k-points, spin-polarised, light settings): 41 s on 16 vCPUs (AMD EPYC).", "r²SCAN single point with band energies (16 atoms, 448 k-points, bands at 271 k-points, spin-polarised): 3.4 min on 16 vCPUs (Intel Xeon).", "Together these used 3.6 vCPU-hours."]}}